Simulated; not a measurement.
{"series": "On bare rutile TiO₂(110), one Ti atom takes one acnac after another", "what_changes": "their number", "about": "These values are gathered from the members' own records, and the series may have further members that aren't given here. A pair of members is compared in the methods that have both. The methods disagree on it if two put it in opposite orders, each by more than any stated margin, and it's otherwise too close to tell if one is within that margin. Signs are counted likewise. A percentage is null where the mean size is within the margin. Agreement between methods doesn't show that they're right.", "quantities": [{"quantity": "the energy to take up the last ligand from its acid, in eV", "methods_and_checks": ["A model of a step in thermal atomic layer etching. Materials and reagents are varied systematically, so this pair needn't be a known or workable etch. Each value is the energy of its equation's right side less the left, so a large positive one is a very unfavourable step. What isn't in square brackets is a gas. Each gas is the one written molecule, though some would condense or form dimers, as those of Al and Ga do strongly. Plane-wave PAW DFT, with no zero-point terms. Learned potentials proposed the structures, r²SCAN+rVV10 converged them, and any other method is a single point on those. RPBE has no dispersion term, so can put a state that dispersion binds, as it does a large adsorbed molecule, far too high. This sort missed our check against whether acetylacetone etches oxide powders continuously, a little or not at all, which tests only an order. Over 9 cases, the energy of an atom's whole removal from one flat face in r²SCAN+rVV10 put 7 of 20 like pairs (35%) in the measured order, where the mark was 75% and chance gives 50%. So these energies alone don't tell which oxides an acid etches. No other acid was tested. Split afterwards, 4 of 6 pairs of one valence were right, but only 3 of the other 14. The likely reason is that these energies lack the entropy of the gas that is used up, and so favour a metal that takes more ligands. With two or more ligands on the atom, one search alone can miss a far lower form. "], "members": [{"member": "1", "note": "[surface] + Hacnac → [Ti with 1 acnac, 1 H]. acnac is 4-iminopent-2-en-2-olate. Its own record lists a doubt.", "r²SCAN+rVV10": -1.88, "HSE06-D3(BJ)": -1.96, "rev-vdW-DF2": -1.52, "RPBE": 0.08, "ωB97M-V": -2.0}, {"member": "2", "note": "[Ti with 1 acnac, 1 H] + Hacnac → [Ti with 2 acnac, 2 H]. With 2 acnac, the Ti atom has moved 4.7 Å from its site, and is already partly removed. acnac is 4-iminopent-2-en-2-olate. By a learned potential, the surface with 2 acnac on its Ti atom and 2 H on its O atoms is metastable by about 1.4 eV. Its own record lists a doubt.", "r²SCAN+rVV10": -0.47, "HSE06-D3(BJ)": -0.47, "rev-vdW-DF2": -0.44, "RPBE": 0.47, "ωB97M-V": -0.5}, {"member": "3", "note": "[Ti with 2 acnac, 2 H] + Hacnac → [Ti with 3 acnac, 3 H]. With 2 acnac, the Ti atom has moved 4.7 Å from its site, and is already partly removed. With 3 acnac, the Ti atom has moved 6.2 Å from its site, and is already partly removed. acnac is 4-iminopent-2-en-2-olate. By a learned potential, the surface with 2 acnac on its Ti atom and 2 H on its O atoms is metastable by about 1.4 eV. Its own record lists a doubt.", "r²SCAN+rVV10": -1.03, "HSE06-D3(BJ)": -0.94, "rev-vdW-DF2": -0.74, "RPBE": 0.69, "ωB97M-V": -1.17}], "agreement": {"margin": 0.03, "all methods but RPBE": {"on_each_member's_sign": {"agree": 3, "disagree": 0}, "on_each_pair's_order": {"agree": 3, "disagree": 0}}, "all methods": {"on_each_member's_sign": {"agree": 0, "disagree": 3}, "on_each_pair's_order": {"agree": 2, "disagree": 1}}, "HSE06-D3(BJ) against r²SCAN+rVV10": {"on_each_member's_sign": {"agree": 3, "disagree": 0}, "on_each_pair's_order": {"agree": 3, "disagree": 0}, "mean_difference": 0.00333, "mean_absolute_difference_as_percent_of_the_mean_size": 5.0, "mean_absolute_difference_in_changes_between_members_as_percent_of_their_mean_size": 12.1}, "rev-vdW-DF2 against r²SCAN+rVV10": {"on_each_member's_sign": {"agree": 3, "disagree": 0}, "on_each_pair's_order": {"agree": 3, "disagree": 0}, "mean_difference": 0.227, "mean_absolute_difference_as_percent_of_the_mean_size": 20.1, "mean_absolute_difference_in_changes_between_members_as_percent_of_their_mean_size": 23.4}, "ωB97M-V against r²SCAN+rVV10": {"on_each_member's_sign": {"agree": 3, "disagree": 0}, "on_each_pair's_order": {"agree": 3, "disagree": 0}, "mean_difference": -0.0967, "mean_absolute_difference_as_percent_of_the_mean_size": 8.6, "mean_absolute_difference_in_changes_between_members_as_percent_of_their_mean_size": 7.8}, "RPBE against r²SCAN+rVV10": {"on_each_member's_sign": {"agree": 0, "disagree": 3}, "on_each_pair's_order": {"agree": 2, "disagree": 1}, "mean_difference": 1.54, "mean_absolute_difference_as_percent_of_the_mean_size": 136.7, "mean_absolute_difference_in_changes_between_members_as_percent_of_their_mean_size": 72.3}}}]}